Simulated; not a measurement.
{"series": "The ions of Ti(vinyl)₄₋ₙ(OMe)ₙ, in the gas", "what_changes": "the number of vinyl ligands that OMe replaces, n", "about": "These values are gathered from the members' own records, and the series may have further members that aren't given here. A pair of members is compared in the methods that have both. The methods disagree on it if two put it in opposite orders, each by more than any stated margin, and it's otherwise too close to tell if one is within that margin. Signs are counted likewise. A percentage is null where the mean size is within the margin. Agreement between methods doesn't show that they're right.", "quantities": [{"quantity": "the vertical ionisation energy, in eV", "methods_and_checks": ["Single points in PySCF, in a triple-zeta basis with diffuse functions (quadruple zeta for CCSD(T)), on ωB97X-D3(BJ) structures, with a shared spin–orbit shift and, unless the value is vertical, zero-point energy. A member may never have been made. The check that follows covers only the members that are marked as within it. On 24 measured vertical ionisation energies of transition metals' compounds (d⁰ and d¹⁰ halides and oxides, metallocenes and two carbonyls), ωB97M-V is off by a mean of 0.22 eV (2.3%), which passes the limit of 5% that was set beforehand, as do its trends."], "members": [{"member": "Ti(vinyl)4", "note": "In B2GP-PLYP-D3(BJ), Ti(vinyl)4⁺ at the neutral's structure slid away from the electronic state that it started in.", "ωB97M-V": 9.32, "PBE0-D3(BJ)": 8.94, "r²SCAN-D4": 8.64, "B2GP-PLYP-D3(BJ)": 9.33, "CCSD(T)": 9.48}, {"member": "Ti(vinyl)(OMe)3", "ωB97M-V": 9.25, "PBE0-D3(BJ)": 9.03, "r²SCAN-D4": 8.73, "B2GP-PLYP-D3(BJ)": 9.21}, {"member": "Ti(OMe)4", "ωB97M-V": 9.78, "PBE0-D3(BJ)": 9.29, "r²SCAN-D4": 8.82, "B2GP-PLYP-D3(BJ)": 9.72, "CCSD(T)": 9.82}], "agreement": {"margin": 0.05, "all methods": {"on_each_member's_sign": {"agree": 3, "disagree": 0}, "on_each_pair's_order": {"agree": 2, "disagree": 1}}, "PBE0-D3(BJ) against ωB97M-V": {"on_each_member's_sign": {"agree": 3, "disagree": 0}, "on_each_pair's_order": {"agree": 2, "disagree": 1}, "mean_difference": -0.363, "mean_absolute_difference_as_percent_of_the_mean_size": 3.8, "mean_absolute_difference_in_changes_between_members_as_percent_of_their_mean_size": 50.9}, "r²SCAN-D4 against ωB97M-V": {"on_each_member's_sign": {"agree": 3, "disagree": 0}, "on_each_pair's_order": {"agree": 2, "disagree": 1}, "mean_difference": -0.72, "mean_absolute_difference_as_percent_of_the_mean_size": 7.6, "mean_absolute_difference_in_changes_between_members_as_percent_of_their_mean_size": 83.0}, "B2GP-PLYP-D3(BJ) against ωB97M-V": {"on_each_member's_sign": {"agree": 3, "disagree": 0}, "on_each_pair's_order": {"agree": 3, "disagree": 0}, "mean_difference": -0.03, "mean_absolute_difference_as_percent_of_the_mean_size": 0.4, "mean_absolute_difference_in_changes_between_members_as_percent_of_their_mean_size": 13.2}, "CCSD(T) against ωB97M-V": {"on_each_member's_sign": {"agree": 2, "disagree": 0}, "on_each_pair's_order": {"agree": 1, "disagree": 0}, "mean_difference": 0.1, "mean_absolute_difference_as_percent_of_the_mean_size": 1.0, "mean_absolute_difference_in_changes_between_members_as_percent_of_their_mean_size": 26.1}}}, {"quantity": "the adiabatic ionisation energy, in eV", "methods_and_checks": ["Single points in PySCF, in a triple-zeta basis with diffuse functions (quadruple zeta for CCSD(T)), on ωB97X-D3(BJ) structures, with a shared spin–orbit shift and, unless the value is vertical, zero-point energy. A member may never have been made. Each ion has the lowest form that any start reached. Other isomers weren't searched for, and may lie lower. The check that follows covers only the members that are marked as within it. On 23 measured adiabatic ionisation energies of transition metals' compounds (small oxides, carbonyls, Cp compounds and three monofluorides), ωB97M-V is off by a mean of 0.22 eV (2.9%), which passes the limit of 5% that was set beforehand, as do its trends."], "members": [{"member": "Ti(vinyl)4", "note": "Ti(vinyl)4⁺ has 2 new Ti–C contacts at a bonding distance (2.30 Å), 2 new Ti–H contacts at a bonding distance (2.04 Å) and 1 new C–C contact at a bonding distance (1.47 Å). So this value isn't comparable with an intact ion's.", "ωB97M-V": 4.98, "PBE0-D3(BJ)": 4.85, "r²SCAN-D4": 4.95, "B2GP-PLYP-D3(BJ)": 5.21, "CCSD(T)": 5.2}, {"member": "Ti(vinyl)(OMe)3", "ωB97M-V": 8.1, "PBE0-D3(BJ)": 7.95, "r²SCAN-D4": 7.8, "B2GP-PLYP-D3(BJ)": 7.92}, {"member": "Ti(OMe)4", "ωB97M-V": 8.85, "PBE0-D3(BJ)": 8.69, "r²SCAN-D4": 8.56, "B2GP-PLYP-D3(BJ)": 8.82, "CCSD(T)": 8.92}], "agreement": {"margin": 0.05, "all methods": {"on_each_member's_sign": {"agree": 3, "disagree": 0}, "on_each_pair's_order": {"agree": 3, "disagree": 0}}, "PBE0-D3(BJ) against ωB97M-V": {"on_each_member's_sign": {"agree": 3, "disagree": 0}, "on_each_pair's_order": {"agree": 3, "disagree": 0}, "mean_difference": -0.147, "mean_absolute_difference_as_percent_of_the_mean_size": 2.0, "mean_absolute_difference_in_changes_between_members_as_percent_of_their_mean_size": 0.8}, "r²SCAN-D4 against ωB97M-V": {"on_each_member's_sign": {"agree": 3, "disagree": 0}, "on_each_pair's_order": {"agree": 3, "disagree": 0}, "mean_difference": -0.207, "mean_absolute_difference_as_percent_of_the_mean_size": 2.8, "mean_absolute_difference_in_changes_between_members_as_percent_of_their_mean_size": 7.0}, "B2GP-PLYP-D3(BJ) against ωB97M-V": {"on_each_member's_sign": {"agree": 3, "disagree": 0}, "on_each_pair's_order": {"agree": 3, "disagree": 0}, "mean_difference": 0.00667, "mean_absolute_difference_as_percent_of_the_mean_size": 2.0, "mean_absolute_difference_in_changes_between_members_as_percent_of_their_mean_size": 10.6}, "CCSD(T) against ωB97M-V": {"on_each_member's_sign": {"agree": 2, "disagree": 0}, "on_each_pair's_order": {"agree": 1, "disagree": 0}, "mean_difference": 0.145, "mean_absolute_difference_as_percent_of_the_mean_size": 2.1, "mean_absolute_difference_in_changes_between_members_as_percent_of_their_mean_size": 3.9}}}, {"quantity": "the adiabatic electron affinity, in eV", "methods_and_checks": ["Single points in PySCF, in a triple-zeta basis with diffuse functions (quadruple zeta for CCSD(T)), on ωB97X-D3(BJ) structures, with a shared spin–orbit shift and, unless the value is vertical, zero-point energy. A member may never have been made. Each ion has the lowest form that any start reached. Other isomers weren't searched for, and may lie lower. The check that follows covers only the members that are marked as within it. On 36 measured adiabatic electron affinities of transition metals' compounds (mostly oxides and carbonyls, with only two halides), ωB97M-V is off by a mean of 0.20 eV (9.8%), which passes the limit of 12% that was set beforehand, as do its trends."], "members": [{"member": "Ti(vinyl)4", "ωB97M-V": 1.37, "PBE0-D3(BJ)": 1.28, "r²SCAN-D4": 1.14, "B2GP-PLYP-D3(BJ)": 1.03}, {"member": "Ti(vinyl)(OMe)3", "ωB97M-V": 0.66, "PBE0-D3(BJ)": 0.53, "r²SCAN-D4": 0.36, "B2GP-PLYP-D3(BJ)": 0.3}, {"member": "Ti(OMe)4", "ωB97M-V": 0.5, "PBE0-D3(BJ)": 0.32, "r²SCAN-D4": 0.04, "B2GP-PLYP-D3(BJ)": 0.16, "CCSD(T)": 0.23}], "agreement": {"margin": 0.05, "all methods": {"on_each_member's_sign": {"agree": 2, "disagree": 0, "too_close_to_tell": 1}, "on_each_pair's_order": {"agree": 3, "disagree": 0}}, "PBE0-D3(BJ) against ωB97M-V": {"on_each_member's_sign": {"agree": 3, "disagree": 0}, "on_each_pair's_order": {"agree": 3, "disagree": 0}, "mean_difference": -0.133, "mean_absolute_difference_as_percent_of_the_mean_size": 15.8, "mean_absolute_difference_in_changes_between_members_as_percent_of_their_mean_size": 10.3}, "r²SCAN-D4 against ωB97M-V": {"on_each_member's_sign": {"agree": 2, "disagree": 0, "too_close_to_tell": 1}, "on_each_pair's_order": {"agree": 3, "disagree": 0}, "mean_difference": -0.33, "mean_absolute_difference_as_percent_of_the_mean_size": 39.1, "mean_absolute_difference_in_changes_between_members_as_percent_of_their_mean_size": 26.4}, "B2GP-PLYP-D3(BJ) against ωB97M-V": {"on_each_member's_sign": {"agree": 3, "disagree": 0}, "on_each_pair's_order": {"agree": 3, "disagree": 0}, "mean_difference": -0.347, "mean_absolute_difference_as_percent_of_the_mean_size": 41.1, "mean_absolute_difference_in_changes_between_members_as_percent_of_their_mean_size": 2.3}}}, {"quantity": "the peak of the total cross section for ionisation by electrons, in Å²", "methods_and_checks": ["The binary-encounter-Bethe (BEB) model, on PySCF's Hartree–Fock orbitals with its threshold moved to DFT's ionisation energy, or on G₀W₀'s levels from ωB97X-D3(BJ). Both have core potentials beyond Ne. On 1 measured peak cross section of a transition metal's compound, BEB on Hartree–Fock's levels is off by 0.30 Å² (2.0%), but that is too few to judge."], "members": [{"member": "Ti(vinyl)4", "BEB on Hartree–Fock's levels": 23.1, "BEB on G₀W₀'s levels": 26.2}, {"member": "Ti(vinyl)(OMe)3", "BEB on Hartree–Fock's levels": 20.6, "BEB on G₀W₀'s levels": 24.1}, {"member": "Ti(OMe)4", "BEB on Hartree–Fock's levels": 20.3, "BEB on G₀W₀'s levels": 23.5}], "agreement": {"BEB on G₀W₀'s levels against BEB on Hartree–Fock's levels": {"on_each_member's_sign": {"agree": 3, "disagree": 0}, "on_each_pair's_order": {"agree": 3, "disagree": 0}, "mean_difference": 3.27, "mean_absolute_difference_as_percent_of_the_mean_size": 15.3, "mean_absolute_difference_in_changes_between_members_as_percent_of_their_mean_size": 14.3}}}, {"quantity": "the mean static electronic polarisability, in Å³", "methods_and_checks": ["ωB97M-V without its VV10 term, in PySCF, with all electrons in x2c-TZVPPall and diffuse functions. The polarisability is the electronic part alone, from the dipole in small static fields. The check that follows covers only the members that are marked as within it. On 16 measured polarisabilities (of hydrides, halides, three metallocenes and OsO4), ωB97M-V is off by a mean of 0.31 Å³ (3.6%), which passes the limit of 6% that was set beforehand, as do its trends."], "members": [{"member": "Ti(vinyl)4", "ωB97M-V": 21.3}, {"member": "Ti(vinyl)(OMe)3", "ωB97M-V": 17.9}, {"member": "Ti(OMe)4", "ωB97M-V": 16.4}]}]}